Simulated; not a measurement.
{"formula": "Pd3Ag5", "space_group": "Cmmm", "property": "optical response and colour of a metal", "method": {"name": "r²SCAN", "program": "dft", "known_error": "In our tests on 21 metals, its reflectance near 633 nm missed the measured one by 4 percentage points in the median, but by 19 to 28 in copper, TiN and AuAl₂, and in an earlier test by 38 in VN."}, "notes": ["The spectrum is that of independent particles, without local fields or spin–orbit coupling. The free electrons' damping isn't calculated, but taken as 0.1 eV. The transitions between bands are smeared by 0.1 eV, and their lifetimes, which would smooth peaks and dips, are left out.", "A reflectance is a flat surface's at normal incidence, and the colour is that of its mirror reflection in daylight. They and ε are means over polarisations. The film is free-standing and has that mean ε, and the sunlight is AM1.5G. The sphere is far smaller than the wavelength, and a value for a range is a mean over photon energy.", "r²SCAN puts the filled d bands of Ag too high, so any transitions from them begin too low, in a true metal by some tenths of an eV.", "The lowest plasmon is taken as the first energy at which ε₁ rises through zero with an ε₂ under 2, or under 5 if that zero is sharp."], "values": {"unscreened_plasma_energy_of_free_electrons_eV": 6.68, "polarisation_of_plasmon_and_onset": "none, as they are those of the mean ε", "lowest_plasmon_eV": null, "interband_onset_eV": null, "reflectance_percent": {"450 nm": 49, "550 nm": 53, "633 nm": 57, "650 nm": 58}, "permittivity_at_633_nm": {"ε1": -5.6, "ε2": 13}, "interband_ε2": {"0.5 eV": 7.8, "0.75 eV": 5.8, "1 eV": 10, "1.25 eV": 13, "1.5 eV": 14, "2 eV": 13, "3 eV": 10, "5 eV": 4.1}, "plasmonic_quality_−ε1/ε2_at_633_nm": 0.42, "colour_CIELAB": {"L*": 78, "a*": 2, "b*": 5, "C*": 5}, "sunlight_absorbed_by_an_opaque_piece_percent": 35, "daylight_through_a_10_nm_film_percent": 34, "width_of_hyperbolic_range_eV": 0.0, "absorption_of_a_small_sphere_in_water_um2_per_um3": {"400 to 700 nm": 23, "700 to 1350 nm": 6.9}, "mean_interband_ε2_from_800_to_2500_nm": 9.8}, "structure": {"cell": {"a": 7.892, "b": 8.112, "c": 4.071}, "sites": [["Pd", "2a", 0, 0, 0], ["Pd", "4j", 0, 0.2511, 0.5], ["Ag", "2b", 0.5, 0, 0], ["Ag", "4e", 0.25, 0.25, 0], ["Ag", "4h", 0.2458, 0, 0.5]], "relaxed_in": "r²SCAN", "starting_structure": "a calculated one from the Alexandria database"}, "ground_state": {"method": "r²SCAN", "program": "dft", "energy_above_hull_meV_per_atom": 4, "magnetic_order": "none"}, "notes_on_the_results": {"notes": ["The mean ε₁ first rises through zero at 6.55 eV, but with an ε₂ of 2.6 that is too damped to count as a plasmon. With such a loss a zero counts only if its width is under a fifth of its energy, and this one's width is 4.97 eV. The mean ε has no plasmon up to 24 eV.", "Up to 8 eV, the mean ε₂ of the transitions between bands has a local peak of 14 at 1.6 eV. It is already over 1 at 0.3 eV, the lowest energy that is looked at, so no onset is given.", "At 633 nm, depending on the polarisation, it reflects 59% along a, 56% along b and 57% along c, a contrast of 2 points by the unrounded values.", "The absorption of a small sphere of it in water has no strong, clear peak between 0.5 and 5 eV, but rises to 103 μm² per μm³ by 5 eV. The sphere's plasmon needs ε₁ near −3.5 and a small ε₂."]}, "run_times": {"this_property": ["r²SCAN single point with independent-particle optics (8 atoms, 448 k-points, 112-point k-mesh for the optics, 131 bands, k·p interpolation between the k-points): 1.7 min on 4 vCPUs (AMD EPYC)."]}}